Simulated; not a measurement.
{"formula": "Ti2FePd", "space_group": "P4/mmm", "property": "plasma frequency and Fermi velocity", "method": {"name": "r²SCAN", "program": "The DFT code and BoltzTraP2 26.3.1", "known_error": "In our tests on 28 metals, its plasma frequencies missed the measured ones by 13% in the median and were mostly too high, most of all in the magnets Fe and FeSn, at 1.7 and 2.6 times the measured."}, "notes": ["BoltzTraP2 interpolated the bands from 1088 irreducible k-points. The sums over the Fermi surface are at 300 K, without spin–orbit coupling. The plasma frequency is Drude's, unscreened. All electrons are taken to have one mean free path λ, which isn't calculated. Correlations that make electrons heavier are left out.", "These are the figures of the magnetic order that is given, and can change much with that order.", "The remaining notes are on the crystal's structure and ground state.", "r²SCAN can give a metal moments that are too large, or that the real one lacks, and can choose the wrong order."], "caution": "The crystal's structure or ground state is in some doubt; see the notes after the results.", "values": {"plasma_frequency_eV": 4.17, "rms_fermi_velocity_1e5_m_per_s": 3.92, "resistivity_times_mean_free_path_1e-16_ohm_m2": 11.7, "lowest_plasma_frequency_eV": 2.6, "highest_plasma_frequency_eV": 4.77, "resistivity_times_mean_free_path_along_best_axis_1e-16_ohm_m2": 9.15, "resistivity_times_mean_free_path_along_worst_axis_1e-16_ohm_m2": 27.1}, "structure": {"cell": {"a": 3.027, "c": 6.366}, "sites": [["Ti", "2g", 0, 0, 0.2278], ["Fe", "1c", 0.5, 0.5, 0], ["Pd", "1d", 0.5, 0.5, 0.5]], "relaxed_in": "r²SCAN", "starting_structure": "a calculated one from the Alexandria database"}, "ground_state": {"method": "r²SCAN", "program": "dft", "energy_above_hull_meV_per_atom": 0, "magnetic_order": "antiferromagnetic"}, "notes_on_the_results": {"notes": ["The plasma frequency is 4.77 eV in the ab plane and 2.60 along c, with a root mean square of 4.17. On their own k-mesh, these sums have 0.63 states per eV and atom at the Fermi level.", "The resistivity times λ is 9.15 × 10⁻¹⁶ Ω m² in the ab plane and 27.1 along c, with a harmonic mean of 11.7.", "The remaining notes are on the crystal's structure and ground state.", "Against the structure on which the magnetic orders were first compared, the lowest one's relaxation strains the crystal by up to 2.7%."]}, "run_times": {"this_property": ["r²SCAN single point with band energies, 8 runs (8 atoms, 1,800 k-points, spin-polarised): from 25 s (bands at 408 k-points) to 36 s (bands at 320 k-points) on 16 vCPUs (AMD EPYC), summing to 4.0 min.", "BoltzTraP2, band interpolation and Boltzmann transport, 4 runs (8 atoms, 16 bands): from 7 s (84 irreducible k-points) to 20 s (1,088 irreducible k-points) on 4 vCPUs (AMD EPYC), summing to 46 s.", "Together these used 67 vCPU-minutes."]}}